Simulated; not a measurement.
{"formula": "La2Pt5Zn5", "space_group": "Pmmm", "property": "plasma frequency and Fermi velocity", "method": {"name": "r²SCAN", "program": "The DFT code and BoltzTraP2 26.3.1", "known_error": "In our tests on 28 metals, its plasma frequencies missed the measured ones by 13% in the median and were mostly too high, most of all in the magnets Fe and FeSn, at 1.7 and 2.6 times the measured."}, "notes": ["BoltzTraP2 interpolated the bands from 7700 irreducible k-points. The sums over the Fermi surface are at 300 K, without spin–orbit coupling. The plasma frequency is Drude's, unscreened. All electrons are taken to have one mean free path λ, which isn't calculated. Correlations that make electrons heavier are left out."], "structure": {"cell": {"a": 4.275, "b": 5.36, "c": 9.511}, "sites": [["La", "1a", 0, 0, 0], ["La", "1g", 0, 0.5, 0.5], ["Pt", "1d", 0.5, 0, 0.5], ["Pt", "2q", 0, 0, 0.3183], ["Pt", "2r", 0, 0.5, 0.168], ["Zn", "1f", 0.5, 0.5, 0], ["Zn", "4v", 0.5, 0.2479, 0.2507]], "relaxed_in": "r²SCAN", "starting_structure": "a calculated one from the Alexandria database"}, "values": {"plasma_frequency_eV": 4.61, "rms_fermi_velocity_1e5_m_per_s": 6.02, "resistivity_times_mean_free_path_1e-16_ohm_m2": 15.1, "lowest_plasma_frequency_eV": 3.5, "highest_plasma_frequency_eV": 5.85, "resistivity_times_mean_free_path_along_best_axis_1e-16_ohm_m2": 9.87, "resistivity_times_mean_free_path_along_worst_axis_1e-16_ohm_m2": 23.8}, "ground_state": {"method": "r²SCAN", "program": "dft", "energy_above_hull_meV_per_atom": 49, "magnetic_order": "none"}, "notes_on_the_results": {"notes": ["The plasma frequency is 5.85 eV along a, 4.15 along c and 3.50 along b, with a root mean square of 4.61. On their own k-mesh, these sums have 0.41 states per eV and atom at the Fermi level.", "The resistivity times λ is 9.87 × 10⁻¹⁶ Ω m² along a, 18.1 along c and 23.8 along b, with a harmonic mean of 15.1."]}, "run_times": {"this_property": ["r²SCAN single point with band energies, 19 runs (12 atoms, 210 k-points): from 12 s (bands at 72 k-points) to 50 s (bands at 1,100 k-points) on 16 vCPUs (AMD EPYC), summing to 10 min.", "BoltzTraP2, band interpolation and Boltzmann transport, 5 runs (12 atoms, 5 bands): from 4 s (72 irreducible k-points) to 66 s (2,880 irreducible k-points) on 4 vCPUs (AMD EPYC), summing to 96 s.", "BoltzTraP2, band interpolation and Boltzmann transport (12 atoms, 5 bands, 7,700 irreducible k-points): 4.3 min on 32 vCPUs (AMD EPYC).", "Together these used 5.1 vCPU-hours."]}}